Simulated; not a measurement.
{"series": "Guests making the same hops into vacancies of amorphous Ta₅₀N₃₂O₁₈, in which only the guest changes", "guest": "Ti", "host": "amorphous Ta₅₀N₃₂O₁₈", "what": "One Ti atom on a site of Ta, hopping into a vacancy of that site's element beside it. A real glass needn't diffuse by vacancies, which can close up, above all when it's warm.", "method": "Plane-wave PAW DFT in our DFT code, in neutral cells at the host's own lattice, with a Gaussian smearing of 0.1 eV and no vibrational terms. r²SCAN relaxed the atoms to about 0.025 eV/Å, and ran climbing-image elastic bands to 0.06, at the one k-point (¼, ¼, ¼) and without the program's default test that a top has only one unstable direction. Its energies are single points with a search for lower electronic states, on a shifted 2×2×2 mesh, with a smooth cutoff centred on 540 eV, and are extrapolated to no smearing. PBEsol and RPBE have the same structures, scaled to the host's volume in that functional, with no relaxation or search of their own, so a very low barrier can come out negative. They start from r²SCAN's state, or for a foreign guest from V to Ni afresh, with a moment on it.", "search": "The learned potential PET-MAD-S 1.6 tried 24 random vacancies, each with up to three of its nearest like atoms. 22 stayed open at both ends of a hop with a barrier, and each took its easiest such hop. r²SCAN ran 12 of them for the host's own atom, and these are among those that it confirmed. So they aren't a fair sample of all its sites, and probably favour that atom over a guest. A guest starts from that atom's band. The potential also relaxed three bowed paths for it, and r²SCAN ran the lowest that went another way, if that was about as low. Other neighbours' hops, and the vacancy's way back round the guest, weren't tried.", "definitions": "The substitution energy is that of exchanging a host atom for the guest, with both elements as reservoirs. It and the binding count from any lower state to which the host relaxed once its atom was put back (host_settled_by_eV). A vacancy's formation energy is against its own element too. The binding is positive where the guest makes the vacancy cheaper to form. The barrier is the path's top over its start. The activation over the host's own atom is the guest's barrier, less that atom's on the same hop and less the binding. An element's reference is its crystal, relaxed in each functional: hexagonal close-packed Ti; body-centred cubic Ta. A rate is (kT/h) exp(−barrier/kT), with that prefactor assumed, for a guest that is already at the start. It ignores the hop back, and so is no rate of diffusion. Neighbours lie within 0.45 Å of the sum of the two covalent radii. Charges and volumes are Bader's, and are null where the program warned of unstable basins at or beside the guest, and for Be, whose charges proved erratic. Moments are Hirshfeld's, and in a host that is otherwise no magnet a small one on the cell alone may be an artefact. atoms_near lists those within 3.6 Å of the guest, by their x, y and z from it in Å. band is at the one k-point, and gives each image's distance of the guest from its start in Å, and its energy in eV. Of the other bands, an unfinished one was usually stopped as too high, so its top is no saddle, and one to no well ends under 0.05 eV below its top. band's_warnings are the program's own codes. estimated_change_at_a_relaxed_volume_eV comes from the pressures and the bulk modulus, and isn't included in any value.", "lab_check": "This sort of host hasn't been checked. In metallic glasses, changes between guests in the main method's mean activation over the host's own atom missed those in measured activation energies of diffusion by 105% of their size.", "known_errors": "Sites differ, and one guest's barriers in one host scatter by a median 60% of their mean. A missed path leaves a barrier too high. Twice as many bowed paths from another seed moved 48 barriers by a mean of 0.000 eV (0.0% of their mean size). Going from the one k-point to the mesh moved 1309 barriers of voids and vacancies by a mean of 0.05 eV (5% of their mean size), and a 3×3×3 mesh then moved 16 voids' barriers by a mean of 0.02 eV (1% of their mean size). VASP's r²SCAN, on the same structures, differed from 23 barriers by a mean of 0.005 eV (0.5% of their mean size). The test of a top's order left 13 voids' barriers unchanged, 12 of them in metallic glasses. Three more, in trial cells of nitrides, gave no comparison, as the repeat found a lower start. No larger cell was tried.", "the_host": {"cells": "3 periodic cells with no surface, chosen from four or five for a low energy and no strong Bragg peak, though so small a cell can be partly ordered or demixed. Learned potentials quenched them from the melt (NEP89, under 1 GPa, at about 100 and 600 K/ps; PET-MAD-S 1.6 at about 300 K/ps), with springs to keep hot anions from pairing. The learned PET-MAD-S 1.6 annealed each briefly and kept whichever of 410 or more local disturbances, swaps of unlike atoms among them, lowered it, and r²SCAN relaxed it to about zero stress. Such a glass can still settle further, and a deposited film can be more porous, less pure or crystalline.", "atoms_in_a_cell": {"N": 36, "O": 20, "Ta": 56}, "in_r²SCAN_without_spin": {"density_g_cm3": 13.16, "one_cell's_rough_bulk_modulus_GPa": 230, "states_at_the_Fermi_level_per_eV_and_atom": 0.28, "mean_Bader_charges_e": {"N": -1.71, "O": -1.29, "Ta": 1.56}}}, "over_the_hops": {"on_Ta_sites": {"substitution_energy_eV": {"count": 4, "mean": {"r²SCAN": -1.24, "PBEsol": -1.16, "RPBE": -1.15}, "r²SCAN's_range": [-1.52, -1.04], "r²SCAN's_standard_error": 0.1, "methods'_agreement_beyond_0.05_eV": {"on_each_member's_sign": {"agree": 4, "disagree": 0}, "on_each_pair's_order": {"agree": 5, "disagree": 0, "too_close_to_tell": 1}}}, "binding_to_the_vacancy_eV": {"count": 3, "mean": {"r²SCAN": -0.03, "PBEsol": -0.03, "RPBE": -0.08}, "r²SCAN's_range": [-0.27, 0.31], "r²SCAN's_standard_error": 0.17, "methods'_agreement_beyond_0.05_eV": {"on_each_member's_sign": {"agree": 3, "disagree": 0}, "on_each_pair's_order": {"agree": 2, "disagree": 0, "too_close_to_tell": 1}}}, "barrier_eV": {"count": 4, "mean": {"r²SCAN": 1.13, "PBEsol": 1.13, "RPBE": 1.03}, "r²SCAN's_range": [0.65, 1.64], "r²SCAN's_standard_error": 0.21, "methods'_agreement_beyond_0.05_eV": {"on_each_member's_sign": {"agree": 4, "disagree": 0}, "on_each_pair's_order": {"agree": 6, "disagree": 0}}}, "activation_over_the_host's_own_atom_eV": {"count": 3, "mean": {"r²SCAN": -0.3, "PBEsol": -0.28, "RPBE": -0.32}, "r²SCAN's_range": [-0.77, 0.19], "r²SCAN's_standard_error": 0.28, "methods'_agreement_beyond_0.05_eV": {"on_each_member's_sign": {"agree": 3, "disagree": 0}, "on_each_pair's_order": {"agree": 3, "disagree": 0}}}}}, "hops": [{"hop": 1, "cell": 1, "between_sites_of": "Ta", "barrier_eV": {"r²SCAN": 1.64, "PBEsol": 1.77, "RPBE": 1.32}, "end_over_start_eV": {"r²SCAN": -0.02, "PBEsol": 0.04, "RPBE": 0.09}, "substitution_energy_eV": {"r²SCAN": -1.22, "PBEsol": -1.13, "RPBE": -1.12}, "binding_to_the_vacancy_eV": {"r²SCAN": 0.31, "PBEsol": 0.32, "RPBE": 0.32}, "activation_over_the_host's_own_atom_eV": {"r²SCAN": -0.77, "PBEsol": -0.69, "RPBE": -0.81}, "barrier_of_the_host's_own_atom_eV": {"r²SCAN": 2.1, "PBEsol": 2.14, "RPBE": 1.8}, "vacancy's_formation_energy_with_no_guest_eV": {"r²SCAN": 0.29, "PBEsol": 0.33, "RPBE": -0.15}, "log10_of_the_hop's_rate_per_s": {"100 °C": {"r²SCAN": -9.2, "PBEsol": -11.0, "RPBE": -4.9, "spread": 6.1}, "400 °C": {"r²SCAN": 0.9, "PBEsol": -0.1, "RPBE": 3.3, "spread": 3.4}}, "in_r²SCAN": {"with_no_vacancy": {"distance_from_the_site_Å": 0.0, "neighbours": {"N": {"count": 5, "shortest_Å": 2.01, "mean_Å": 2.16}, "Ta": {"count": 12, "shortest_Å": 2.8, "mean_Å": 3.22}}, "charge_e": 1.59, "volume_Å³": 9.2, "moment_μB": 0.0}, "at_the_start": {"neighbours": {"N": {"count": 4, "shortest_Å": 2.0, "mean_Å": 2.04}, "Ta": {"count": 11, "shortest_Å": 2.86, "mean_Å": 3.23}}, "charge_e": 1.71, "volume_Å³": 9.3, "moment_μB": 0.0}, "at_the_top": {"neighbours": {"N": {"count": 2, "shortest_Å": 2.01, "mean_Å": 2.3}, "O": {"count": 4, "shortest_Å": 1.97, "mean_Å": 2.16}, "Ta": {"count": 8, "shortest_Å": 2.73, "mean_Å": 3.24}}, "charge_e": 1.82, "volume_Å³": 9.2, "moment_μB": 0.4, "cell's_moment_μB": 0.5, "moment's_size_in_each_method_μB": {"r²SCAN": 0.4, "PBEsol": 0.0, "RPBE": 0.0}, "atoms_near": "O 1.57 -0.28 1.15; O 0.18 1.85 0.70; O -0.60 0.91 -1.68; N -0.09 -1.96 -0.44; N -2.56 0.43 -0.03; O 1.49 -0.76 -2.11; Ta -0.81 -1.07 -2.38; Ta 0.11 -0.19 2.86; Ta -1.95 2.06 1.23; Ta 0.78 -2.72 1.31; O 2.08 2.09 -1.22; N -1.01 -2.00 2.42; Ta 0.44 3.19 -0.90; Ta -2.47 1.74 -1.58; N -1.89 0.65 2.86"}, "moving_most_across_the_top": "the guest", "at_the_end": {"neighbours": {"O": {"count": 6, "shortest_Å": 2.0, "mean_Å": 2.07}, "Ta": {"count": 6, "shortest_Å": 2.85, "mean_Å": 3.09}}, "charge_e": 1.94, "volume_Å³": 8.2, "moment_μB": 0.0}, "jump_Å": 3.62, "neighbours_left_behind": 13, "other_atoms_that_moved_over_1_Å": [], "band": [[0.0, 0.0], [0.1, 0.14], [0.3, 0.48], [1.1, 0.77], [1.3, 0.86], [1.5, 1.16], [2.1], [2.9, 0.39], [3.1, 0.47], [3.6, 0.32], [3.6, -0.09]], "moved_with_spin": false, "rise_in_the_cell's_pressure_from_start_to_top_GPa": 2.0, "estimated_change_at_a_relaxed_volume_eV": {"barrier": 0.06}}}, {"hop": 2, "cell": 1, "between_sites_of": "Ta", "barrier_eV": {"r²SCAN": 1.29, "PBEsol": 1.3, "RPBE": 1.15}, "end_over_start_eV": {"r²SCAN": -0.79, "PBEsol": -0.8, "RPBE": -0.66}, "substitution_energy_eV": {"r²SCAN": -1.04, "PBEsol": -0.97, "RPBE": -0.95}, "binding_to_the_vacancy_eV": {"r²SCAN": -0.11, "PBEsol": -0.14, "RPBE": -0.3}, "activation_over_the_host's_own_atom_eV": {"r²SCAN": -0.32, "PBEsol": -0.37, "RPBE": -0.3}, "barrier_of_the_host's_own_atom_eV": {"r²SCAN": 1.73, "PBEsol": 1.81, "RPBE": 1.76}, "vacancy's_formation_energy_with_no_guest_eV": {"r²SCAN": 1.15, "PBEsol": 1.38, "RPBE": 0.66}, "log10_of_the_hop's_rate_per_s": {"100 °C": {"r²SCAN": -4.5, "PBEsol": -4.7, "RPBE": -2.7, "spread": 2.0}, "400 °C": {"r²SCAN": 3.5, "PBEsol": 3.4, "RPBE": 4.5, "spread": 1.1}}, "in_r²SCAN": {"with_no_vacancy": {"distance_from_the_site_Å": 0.0, "neighbours": {"N": {"count": 3, "shortest_Å": 2.05, "mean_Å": 2.16}, "Ta": {"count": 11, "shortest_Å": 2.79, "mean_Å": 3.03}}, "charge_e": 1.27, "volume_Å³": 10.4, "moment_μB": 0.0}, "at_the_start": {"neighbours": {"N": {"count": 2, "shortest_Å": 1.95, "mean_Å": 1.98}, "Ta": {"count": 11, "shortest_Å": 2.79, "mean_Å": 3.12}}, "charge_e": 1.34, "volume_Å³": 11.0, "moment_μB": 0.0}, "at_the_top": {"neighbours": {"N": {"count": 2, "shortest_Å": 1.9, "mean_Å": 1.94}, "Ta": {"count": 9, "shortest_Å": 2.68, "mean_Å": 3.3}}, "charge_e": 1.42, "volume_Å³": 12.9, "moment_μB": 0.0}, "moving_most_across_the_top": "the guest", "at_the_end": {"neighbours": {"N": {"count": 5, "shortest_Å": 2.02, "mean_Å": 2.16}, "Ta": {"count": 12, "shortest_Å": 2.94, "mean_Å": 3.22}}, "charge_e": 1.73, "volume_Å³": 9.1, "moment_μB": 0.0}, "jump_Å": 2.49, "neighbours_left_behind": 7, "other_atoms_that_moved_over_1_Å": [], "band": [[0.0, 0.0], [0.0, 0.04], [0.1, 0.25], [0.3, 0.46], [0.7, 0.97], [1.2, 1.29], [1.7, 1.1], [2.1, 0.54], [2.3, -0.19], [2.5, -0.6], [2.5, -0.68]], "moved_with_spin": false, "rise_in_the_cell's_pressure_from_start_to_top_GPa": 1.06, "estimated_change_at_a_relaxed_volume_eV": {"barrier": 0.02}}}, {"hop": 3, "cell": 2, "between_sites_of": "Ta", "barrier_eV": {"r²SCAN": 0.65, "PBEsol": 0.6, "RPBE": 0.65}, "end_over_start_eV": {"r²SCAN": -0.01, "PBEsol": 0.08, "RPBE": 0.05}, "substitution_energy_eV": {"r²SCAN": -1.52, "PBEsol": -1.43, "RPBE": -1.42}, "binding_to_the_vacancy_eV": {"r²SCAN": -0.27, "PBEsol": -0.26, "RPBE": -0.26}, "activation_over_the_host's_own_atom_eV": {"r²SCAN": 0.19, "PBEsol": 0.23, "RPBE": 0.16}, "barrier_of_the_host's_own_atom_eV": {"r²SCAN": 0.73, "PBEsol": 0.62, "RPBE": 0.75}, "vacancy's_formation_energy_with_no_guest_eV": {"r²SCAN": 0.76, "PBEsol": 0.92, "RPBE": 0.44}, "log10_of_the_hop's_rate_per_s": {"100 °C": {"r²SCAN": 4.1, "PBEsol": 4.9, "RPBE": 4.1, "spread": 0.8}, "400 °C": {"r²SCAN": 8.3, "PBEsol": 8.7, "RPBE": 8.3, "spread": 0.4}}, "in_r²SCAN": {"with_no_vacancy": {"distance_from_the_site_Å": 0.6, "neighbours": {"N": {"count": 3, "shortest_Å": 1.97, "mean_Å": 2.04}, "O": {"count": 1, "shortest_Å": 1.94, "mean_Å": 1.94}, "Ta": {"count": 10, "shortest_Å": 2.74, "mean_Å": 3.19}}, "charge_e": 1.65, "volume_Å³": 9.1, "moment_μB": 0.0}, "at_the_start": {"neighbours": {"N": {"count": 3, "shortest_Å": 1.91, "mean_Å": 1.95}, "Ta": {"count": 11, "shortest_Å": 2.83, "mean_Å": 3.33}}, "charge_e": 1.68, "volume_Å³": 10.3, "moment_μB": 0.0}, "at_the_top": {"neighbours": {"N": {"count": 3, "shortest_Å": 1.9, "mean_Å": 2.11}, "O": {"count": 1, "shortest_Å": 2.38, "mean_Å": 2.38}, "Ta": {"count": 9, "shortest_Å": 2.87, "mean_Å": 3.25}}, "charge_e": 1.66, "volume_Å³": 10.2, "moment_μB": 0.0}, "moving_most_across_the_top": "the guest", "at_the_end": {"neighbours": {"N": {"count": 5, "shortest_Å": 2.03, "mean_Å": 2.3}, "O": {"count": 1, "shortest_Å": 2.03, "mean_Å": 2.03}, "Ta": {"count": 10, "shortest_Å": 2.92, "mean_Å": 3.23}}, "charge_e": 1.72, "volume_Å³": 9.5, "moment_μB": 0.0}, "jump_Å": 1.65, "neighbours_left_behind": 5, "other_atoms_that_moved_over_1_Å": [], "band": [[0.0, 0.0], [0.2, 0.08], [0.5, 0.37], [0.8, 0.63], [1.3, 0.22], [1.6, -0.01], [1.6, -0.08]], "moved_with_spin": false, "rise_in_the_cell's_pressure_from_start_to_top_GPa": -0.26, "estimated_change_at_a_relaxed_volume_eV": {"barrier": -0.02}}}, {"hop": 4, "cell": 3, "between_sites_of": "Ta", "no_binding": "The guest's places with and without the vacancy are 1.1 Å apart, so the difference between two sites might count as binding.", "barrier_eV": {"r²SCAN": 0.95, "PBEsol": 0.85, "RPBE": 1.01}, "substitution_energy_eV": {"r²SCAN": -1.19, "PBEsol": -1.1, "RPBE": -1.12}, "barrier_of_the_host's_own_atom_eV": {"PBEsol": 1.34, "RPBE": 1.49}, "vacancy's_formation_energy_with_no_guest_eV": {"r²SCAN": -0.07, "PBEsol": 0.82, "RPBE": -0.15}, "log10_of_the_hop's_rate_per_s": {"100 °C": {"r²SCAN": 0.1, "PBEsol": 1.4, "RPBE": -0.7, "spread": 2.1}, "400 °C": {"r²SCAN": 6.1, "PBEsol": 6.8, "RPBE": 5.6, "spread": 1.2}}, "in_r²SCAN": {"with_no_vacancy": {"distance_from_the_site_Å": 0.1, "neighbours": {"N": {"count": 4, "shortest_Å": 2.04, "mean_Å": 2.14}, "O": {"count": 1, "shortest_Å": 2.28, "mean_Å": 2.28}, "Ta": {"count": 12, "shortest_Å": 2.77, "mean_Å": 3.15}}, "charge_e": 1.53, "volume_Å³": 8.8, "moment_μB": 0.0}, "at_the_start": {"neighbours": {"N": {"count": 3, "shortest_Å": 1.96, "mean_Å": 2.07}, "O": {"count": 1, "shortest_Å": 1.94, "mean_Å": 1.94}, "Ta": {"count": 9, "shortest_Å": 2.91, "mean_Å": 3.2}}, "charge_e": 1.75, "volume_Å³": 9.3, "moment_μB": 0.0, "atoms_near": "O 0.74 -1.72 0.50; N 1.50 1.22 0.28; N -1.97 0.22 0.41; N -0.42 -0.86 -2.01; Ta -0.78 -2.60 -1.06; Ta 1.14 1.57 2.25; Ta -2.54 -0.09 -1.56; Ta -1.72 0.76 2.40; O -1.47 -1.35 2.32; Ta 1.26 2.39 -1.46; Ta 0.62 -1.54 2.66; N -0.27 3.17 -0.27; Ta -2.76 -1.79 0.73; N -0.59 2.01 -2.66; Ta 0.52 0.47 -3.49"}, "at_the_top": {"neighbours": {"N": {"count": 3, "shortest_Å": 1.91, "mean_Å": 2.24}, "O": {"count": 1, "shortest_Å": 1.91, "mean_Å": 1.91}, "Ta": {"count": 9, "shortest_Å": 2.88, "mean_Å": 3.19}}, "charge_e": 1.65, "volume_Å³": 10.9, "moment_μB": 0.0}, "moving_most_across_the_top": "the guest", "jump_Å": 1.73, "neighbours_left_behind": 4, "other_atoms_that_moved_over_1_Å": ["N 1.3"], "band": [[0.0, 0.0], [0.2, 0.38], [0.2, 0.88], [0.2, 0.65], [0.4, 0.65], [1.0, 0.91], [1.5, 0.53], [1.8, 0.24], [1.8, 0.33], [1.8, 0.55], [1.7, 0.55]], "band's_warnings": ["neb_end_point"], "moved_with_spin": false, "rise_in_the_cell's_pressure_from_start_to_top_GPa": -0.37, "estimated_change_at_a_relaxed_volume_eV": {"barrier": -0.01}}}], "run_times": ["r²SCAN relaxations and elastic bands in our DFT code, for a hop into a vacancy, 4 runs (111 atoms): 40 to 63 s each on one H200.", "searches for lower electronic states, and single points in r²SCAN, PBEsol and RPBE, in our DFT code, 6 runs (111 to 112 atoms): 53 to 161 s each on one H200.", "a search for paths on the learned potential PET-MAD-S 1.6, 4 runs (111 atoms): 355 to 620 s each on 4 vCPUs (AMD EPYC).", "r²SCAN relaxations and elastic bands in our DFT code, for a hop into a vacancy, 4 runs (111 atoms): 596 to 3,455 s each on 16 vCPUs (AMD EPYC, AMD EPYC 9755, Intel Xeon).", "searches for lower electronic states, and single points in r²SCAN, PBEsol and RPBE, in our DFT code, 5 runs (111 to 112 atoms): 52 to 175 s each on one H100.", "r²SCAN relaxations in our DFT code, of a guest on the host's site, 4 runs (112 atoms): 245 to 336 s each on 8 vCPUs (AMD EPYC).", "searches for lower electronic states, and single points in r²SCAN, PBEsol and RPBE, in our DFT code, 4 runs (112 atoms): 1,123 to 4,135 s each on 16 vCPUs (AMD EPYC, Intel Xeon).", "r²SCAN relaxation of an element's crystal in our DFT code, 2 runs (1 to 2 atoms): 15 to 19 s each on 8 vCPUs (AMD EPYC).", "PBEsol relaxation of an element's crystal in our DFT code, 2 runs (1 to 2 atoms): 12 to 14 s each on 8 vCPUs (AMD EPYC).", "RPBE relaxation of an element's crystal in our DFT code, 2 runs (1 to 2 atoms): 12 to 14 s each on 8 vCPUs (AMD EPYC)."]}